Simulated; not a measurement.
{"formula": "Ag2ZnGeSe4", "space_group": "I-4", "property": "point defect", "of": {"defect": "Mn on Zn's site"}, "method": {"name": "DD-RSH-CAM supercell at one k-point, with the atoms held where r²SCAN left them after a search in PBEsol, and corrected for its size", "program": "VASP 6.6.1, with our DFT code for the band gap and the permittivities, and pydefect 0.10.1 for the correction", "known_error": "Only four levels of V to Ni in semiconductors were checked, which were 0.5 eV from measured ones on average and up to 1.2."}, "notes": ["Charges from +3 to −3 were calculated, in a supercell of 48 atoms whose images lie 11.0 Å apart. There, at one mean-value k-point, away from Γ, VASP relaxed 40 defect structures with PBEsol, and then, with r²SCAN, the best at each charge that the defect held. A relaxation stops, often at its first step in the second functional, once it is predicted to gain under 4 meV more in the first or 8 meV in the second, and that gain is counted. One that runs out of steps may have up to 50 meV left. The size correction (after Kumagai and Oba) uses a static permittivity of 11.1 to 11.2 by axis.", "Where Mn has a partly filled d or f shell, its levels are less sure, since its structures and spins come from semilocal functionals, and a hybrid too can misplace such a shell.", "Only the nearest neighbours are listed, so longer bonds may be left out.", "The remaining notes are on the crystal's structure and ground state.", "r²SCAN puts Cu's and Ag's filled d levels too high, so such a compound's gap is typically 0.6 to 1.1 eV too narrow, and can close."], "values": {"host_band_gap_eV": 1.67, "stable_charges": [0], "transition_levels": []}, "structure": {"cell": {"a": 6.005, "c": 11.012}, "sites": [["Ag", "2a", 0, 0, 0], ["Ag", "2c", 0, 0.5, 0.25], ["Zn", "2b", 0, 0, 0.5], ["Ge", "2d", 0, 0.5, 0.75], ["Se", "8g", 0.2171, 0.2576, 0.6261]], "relaxed_in": "r²SCAN", "starting_structure": "a guess, made by putting other elements into another crystal's structure, and relaxing or resizing it with learned potentials"}, "ground_state": {"method": "r²SCAN", "program": "our DFT code", "energy_above_hull_meV_per_atom": 0, "magnetic_order": "none"}, "notes_on_the_results": {"notes": ["VASP then ran DD-RSH-CAM on five of the defect's structures and on the perfect cell, with the atoms held. Those are the states that were stable in r²SCAN or might become so, with any other spin that lay lowest in PBEsol but that neither of the two could hold, and the hybrid hasn't tested any other charge. The valence-band top is the perfect cell's highest level, moved by r²SCAN's step from its k-point to the true top, and the gap of 1.7 eV is DD-RSH-CAM's by our DFT code. DD-RSH-CAM's share of exact exchange falls from 100% at short range to 12% at long range, which is the inverse of the crystal's electronic permittivity, and is half way between at 0.4 Å.", "The defect is neutral at every Fermi level, with no level found in the gap. No positive state was found to be stable in the gap (though the crossing (+1/0) lies only 0.15 eV inside the valence band). No negative state was found to be stable in the gap.", "Counting from the valence-band top, the study from r²SCAN's energies, in HSE06's gap of 1.3 eV, has no level in the gap.", "At a charge of 0, with five unpaired electrons and 98% of the atoms' spin on one Mn, it has 4 Se at 2.52 Å, where Zn had 4 Se at 2.45 Å.", "In DD-RSH-CAM some of the charge is in a band at a charge of +3, so that state is left out."]}, "run_times": {"this_property": ["Our DFT code, r²SCAN DFPT permittivity and Born charges with their ground state (8 atoms, 200 k-points, further k-points of its own for the field's response): 61 s on 16 vCPUs (AMD EPYC).", "Our DFT code, RPA@r²SCAN dielectric matrix at one q-point with its ground state (8 atoms, 4 k-points, 828 empty bands, 150 eV screening cutoff): 18 s on 16 vCPUs (AMD EPYC).", "Our DFT code, DD-RSH-CAM single point (8 atoms, 75 k-points): 95 s on 16 vCPUs (Intel Xeon).", "Our DFT code, DD-RSH-CAM's screened stand-in single point with band energies (8 atoms, 75 k-points, bands at 2 k-points): 90 s on 16 vCPUs (AMD EPYC).", "Our DFT code, r²SCAN single point (8 atoms, 4×4×4 k-mesh): 9 s on 4 vCPUs (AMD EPYC).", "Our DFT code, HSE06 single point with band energies (8 atoms, 75 k-points, bands at 2 k-points): 84 s on 16 vCPUs (AMD EPYC).", "Our DFT code, r²SCAN single point with band energies (8 atoms, 5×5×5 k-mesh, bands at 4 k-points): 14 s on 4 vCPUs (AMD EPYC).", "Our DFT code, r²SCAN DFPT Γ-point phonons, permittivity and Born charges with their ground state (8 atoms, 200 k-points, further k-points of its own for the field's response): 1.9 min on 16 vCPUs (AMD EPYC).", "pydefect, finite-size charge corrections, 49 runs: 2 to 3 s each on 4 vCPUs, summing to 1.7 min.", "Its runs, timed or not, include those on the perfect crystal, and the semilocal search for the defect's structures."]}}